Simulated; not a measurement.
{"material": "amorphous SiO₂/largely crystalline HfO₂ with an oxide layer of 50% Mg and 50% Sr, at 10.9×10¹⁴ cations/cm²", "family": "thinner and thicker dipole layers between amorphous silica and largely crystalline hafnia", "design": {"dopant": "Mg", "codopant": "Sr", "share": 50, "cations": 12}, "added_cations_1e14_per_cm2": {"Mg": 5.44, "Sr": 5.44}, "method": "Learned potentials made this structure. NEP89 quenched the two films, and PET-MAD relaxed them, and then, with every mass set to 25 u, melted the middle of the stack at 5000 K, held it at 3200 K for 4.5 ps, cooled it to 1400 K in 9 ps and then to 100 K, and relaxed it. r²SCAN at 500 eV (PAW, Γ point, dipole correction) then relaxed it for up to 12 steps, towards 0.12 eV/Å. Atoms tagged 0 stayed where the potentials put them, and those tagged 2 moved as one body. The undoped stacks' and crystalline oxides' values were calculated beforehand in the DFT code, with the same PAW files. A threshold shift is the vacuum step of a blank, which is the same stack with a layer of HfO₂, less this stack's. The blank's layer has as many cations as this one. What HSE06 adds to the blank is taken from a blank with eight. No cell was tested for whether bonds still join the silica to the hafnia.", "check_against_measurements": "At this dose the method failed its check. With La, Al and Y, mean shifts from the blank were 0.37 V off, where predicting no shift gives 0.29, though the three came out in the measured order. From the stack with no layer, which wasn't the check's zero, they were 0.20 V off. The measured values were interpolated or scaled from other doses, and the other elements and quantities are unchecked at this one. Measured with Mg alone, in other stacks: −0.2 V (Ritzenthaler et al., ICICDT 2015) and −0.5 V (Sato et al., VLSI Symposium 2008), both at unknown doses. Measured with Sr alone, in other stacks: the most negative of five caps of unknown dose (Kirsch et al., Applied Physics Letters, 2008), whose shifts were 0.25 to 0.6 V in size (Sivasubramani et al., VLSI Symposium 2007).", "limits": "There is no silicon channel, gate metal or fixed charge, and the layer was put at the interface by hand. The potentials have no explicit long-range electrostatics. PET-MAD's energies favour large dipoles more than r²SCAN's do, so it probably exaggerates differences between layers. The slab's free faces can set its gap. The melt's height is fixed by an assumed volume for each oxide, which the added thickness mostly repeats.", "note": "This is one small glass. Its step scatters from glass to glass by 0.6 to 1.2 V, depending on the layer, so only the mean of many is a prediction. A state's shares are as the DFT code divides it among the atoms, and another division would give other shares.", "zero_of_the_shifts": "The blank only adds HfO₂ to HfO₂, which should shift nothing, yet its vacuum step lies 0.41 ± 0.05 V from that of the stack with no layer, for an unknown cause. So the zero of these shifts is unsure by about that much, and those from the blank were mostly more negative than the measured ones.", "threshold_shift_of_all_cells_V": {"mean": -1.234, "standard_error": 0.091, "cells": 128, "mean_from_the_stack_with_no_layer": -0.824}, "r2SCAN": {"vacuum_step_hafnia_less_silica_eV": -0.527, "slab_gap_eV": 4.138, "highest_filled_state_shares": {"Si": 0.01, "O": 0.94, "Hf": 0.04, "Mg": 0.01, "Sr": 0.01}, "lowest_empty_state_shares": {"Si": 0.15, "O": 0.67, "Hf": 0.03, "Mg": 0.04, "Sr": 0.11}, "threshold_shift_V": -2.055, "largest_force_left_eV_per_angstrom": 0.059, "dopants": {"Mg": {"effective_coordination_number": 4.48, "oxygen_bond_angstrom": 2.04, "share_of_its_oxygens_on_Si": 0.52, "share_of_its_oxygens_on_Hf": 0.6}, "Sr": {"effective_coordination_number": 4.96, "oxygen_bond_angstrom": 2.515, "share_of_its_oxygens_on_Si": 0.7, "share_of_its_oxygens_on_Hf": 0.37}}, "Si_O_Si_bridges": 39, "oxygens_on_one_Si": 18, "O_O_bonds": 0}, "structure_from_the_learned_potentials": {"cell_angstrom": [10.5, 10.5, 30.0], "elements": "Si O O O O O Si O O O O O Si Si O Si O O O Si O O O Si O Si Si Si O O Si Si O Si Si Si O O O Si Si O Si O O Si O O O O O Si O Si O O O O Si O Si O Si O O O O O O O O O O O O O O O Hf Hf O O O O O Hf Hf Hf Hf O O O O O O O Hf O Hf Hf O Hf O Hf Hf O O O O O Hf O O O O O O Hf O O O Hf O O Hf Hf O Hf O O Hf O Hf Hf O Hf O O O O O O Hf Hf O O Mg Mg Sr O Mg O Sr O Mg Mg Sr O O O Sr O Mg Sr O O Sr O", "tags": "110111110011111110000100100001110110001000001000001010101010001011100111111222121221212111212211212222212221112112122112121111122212212211122211111111111111111111111111", "positions_angstrom": [[2.629, 9.896, 12.667], [6.952, 6.67, 15.111], [5.498, 1.942, 7.983], [6.432, 6.775, 11.299], [9.34, 0.129, 14.994], [3.947, 7.596, 10.517], [2.322, 8.012, 10.544], [1.159, 10.199, 13.212], [8.62, 5.064, 6.884], [3.021, 6.167, 8.19], [2.454, 4.225, 14.463], [9.337, 6.818, 11.615], [5.521, 8.152, 10.959], [8.148, 0.888, 14.198], [7.812, 4.689, 11.931], [0.242, 6.664, 12.536], [1.517, 7.242, 11.711], [2.45, 4.68, 5.981], [6.457, 4.384, 8.212], [3.416, 8.642, 6.445], [3.221, 0.674, 7.623], [8.167, 5.861, 9.476], [1.993, 8.897, 7.24], [6.089, 3.212, 7.161], [10.499, 7.513, 13.867], [8.752, 9.887, 7.506], [2.376, 6.126, 6.675], [6.188, 8.374, 7.995], [5.011, 3.895, 6.158], [3.781, 1.834, 10.118], [2.369, 5.351, 15.69], [3.752, 2.094, 11.775], [9.232, 0.253, 6.206], [7.947, 6.034, 11.101], [2.356, 4.466, 12.858], [0.744, 7.982, 7.767], [3.233, 3.182, 7.976], [9.786, 8.64, 7.678], [1.176, 7.913, 9.363], [7.53, 5.58, 8.0], [8.826, 3.444, 6.785], [0.48, 1.343, 7.824], [0.002, 1.269, 6.264], [3.533, 9.895, 5.414], [3.592, 5.228, 12.216], [3.462, 3.5, 6.377], [7.404, 2.807, 6.313], [4.726, 8.61, 7.378], [8.807, 0.345, 8.825], [3.287, 2.171, 5.47], [3.273, 4.926, 16.924], [3.953, 1.818, 8.525], [3.482, 8.766, 13.479], [2.821, 0.724, 6.017], [2.394, 2.975, 12.102], [9.991, 2.781, 5.857], [8.168, 0.674, 12.588], [9.069, 2.975, 8.327], [6.236, 7.311, 16.381], [6.768, 6.92, 7.577], [9.789, 1.638, 8.884], [0.836, 6.633, 6.837], [3.467, 8.193, 15.028], [7.237, 9.408, 7.332], [5.675, 9.322, 11.966], [10.22, 1.722, 10.407], [0.753, 5.058, 12.648], [3.229, 7.18, 5.764], [1.272, 0.677, 5.503], [4.889, 8.203, 15.893], [6.137, 6.212, 17.615], [6.195, 8.617, 9.555], [1.256, 3.593, 18.801], [8.861, 5.329, 20.876], [8.851, 1.682, 20.925], [10.005, 5.336, 24.537], [1.948, 5.342, 24.576], [7.516, 3.594, 22.768], [7.914, 3.197, 16.225], [0.8, 0.086, 24.157], [8.753, 7.112, 18.905], [10.043, 3.586, 22.579], [1.949, 8.836, 24.576], [3.617, 0.346, 18.829], [4.75, 5.348, 24.518], [10.346, 0.162, 20.445], [3.381, 8.841, 23.041], [10.443, 3.752, 20.467], [7.742, 5.225, 18.988], [3.672, 8.897, 20.948], [4.751, 1.847, 24.519], [0.714, 8.819, 20.178], [10.042, 7.088, 22.58], [4.791, 7.093, 22.559], [0.878, 0.687, 18.536], [6.105, 1.851, 20.639], [8.633, 5.344, 23.064], [3.394, 6.974, 18.908], [8.633, 1.844, 23.063], [0.801, 7.089, 24.158], [7.518, 7.096, 22.768], [6.041, 0.096, 24.151], [4.75, 8.845, 24.515], [9.851, 0.563, 17.069], [0.802, 3.588, 24.158], [2.262, 0.088, 22.758], [4.79, 3.591, 22.563], [8.931, 0.047, 18.918], [0.837, 5.627, 20.163], [3.634, 5.217, 20.946], [6.043, 3.595, 24.151], [6.372, 0.096, 18.801], [6.11, 5.464, 20.238], [7.19, 5.346, 24.581], [3.62, 1.824, 20.95], [2.265, 3.591, 22.761], [10.006, 8.844, 24.535], [4.865, 0.027, 20.346], [6.559, 3.507, 18.608], [1.952, 1.837, 24.576], [6.032, 8.525, 20.157], [6.043, 7.096, 24.148], [7.791, 1.388, 17.131], [10.428, 9.169, 16.753], [4.595, 7.054, 20.398], [7.641, 8.884, 19.136], [8.301, 2.549, 14.352], [3.382, 1.84, 23.044], [7.193, 1.847, 24.586], [7.514, 0.097, 22.769], [5.076, 3.659, 20.467], [7.19, 8.847, 24.582], [3.381, 5.343, 23.043], [2.421, 1.943, 19.291], [2.262, 7.091, 22.756], [8.632, 8.846, 23.062], [8.756, 8.89, 20.92], [3.893, 3.438, 18.898], [8.666, 4.884, 17.057], [4.789, 0.094, 22.562], [10.01, 1.838, 24.532], [10.041, 0.084, 22.577], [10.134, 7.17, 20.504], [7.581, 1.795, 19.304], [2.394, 9.098, 15.764], [10.085, 2.447, 16.467], [0.083, 4.083, 17.285], [5.889, 0.532, 12.796], [9.32, 7.029, 16.032], [5.205, 2.553, 12.248], [0.596, 9.282, 14.859], [9.023, 3.477, 19.097], [9.916, 9.97, 11.437], [3.629, 0.684, 12.594], [6.457, 10.432, 16.621], [2.58, 5.168, 18.959], [2.167, 8.948, 18.165], [2.371, 9.553, 11.056], [3.024, 6.64, 14.912], [7.134, 8.579, 17.07], [5.819, 4.79, 13.573], [6.099, 3.719, 15.783], [5.078, 4.371, 17.321], [9.53, 3.077, 12.268], [0.858, 5.549, 16.228], [0.953, 1.907, 20.765], [4.21, 5.124, 9.834], [6.645, 0.441, 14.698]]}, "structure_after_r2SCAN": {"cell_angstrom": [10.5, 10.5, 30.0], "elements": "Si O O O O O Si O O O O O Si Si O Si O O O Si O O O Si O Si Si Si O O Si Si O Si Si Si O O O Si Si O Si O O Si O O O O O Si O Si O O O O Si O Si O Si O O O O O O O O O O O O O O O Hf Hf O O O O O Hf Hf Hf Hf O O O O O O O Hf O Hf Hf O Hf O Hf Hf O O O O O Hf O O O O O O Hf O O O Hf O O Hf Hf O Hf O O Hf O Hf Hf O Hf O O O O O O Hf Hf O O Mg Mg Sr O Mg O Sr O Mg Mg Sr O O O Sr O Mg Sr O O Sr O", "tags": "110111110011111110000100100001110110001000001000001010101010001011100111111222121221212111212211212222212221112112122112121111122212212211122211111111111111111111111111", "positions_angstrom": [[2.402, 9.902, 12.596], [6.559, 6.581, 14.927], [5.498, 1.942, 7.983], [6.301, 6.718, 11.209], [9.049, 0.067, 14.782], [3.838, 7.564, 10.481], [2.227, 8.007, 10.542], [0.908, 10.18, 13.083], [8.62, 5.064, 6.884], [3.021, 6.167, 8.19], [2.124, 4.171, 14.307], [9.18, 6.912, 11.539], [5.393, 8.11, 10.916], [7.836, 0.831, 14.034], [7.744, 4.702, 11.913], [0.07, 6.683, 12.459], [1.371, 7.307, 11.718], [2.45, 4.68, 5.981], [6.457, 4.384, 8.212], [3.416, 8.642, 6.445], [3.221, 0.674, 7.623], [8.153, 5.847, 9.465], [1.993, 8.897, 7.24], [6.089, 3.212, 7.161], [10.265, 7.466, 13.809], [8.752, 9.887, 7.506], [2.376, 6.126, 6.675], [6.188, 8.374, 7.995], [5.011, 3.895, 6.158], [3.708, 1.775, 10.094], [1.969, 5.28, 15.54], [3.559, 2.091, 11.725], [9.232, 0.253, 6.206], [7.847, 6.034, 11.066], [2.133, 4.463, 12.717], [0.744, 7.982, 7.767], [3.233, 3.182, 7.976], [9.786, 8.64, 7.678], [1.124, 7.852, 9.346], [7.53, 5.58, 8.0], [8.826, 3.444, 6.785], [0.48, 1.343, 7.824], [0.002, 1.269, 6.264], [3.533, 9.895, 5.414], [3.396, 5.226, 12.134], [3.462, 3.5, 6.377], [7.404, 2.807, 6.313], [4.726, 8.61, 7.378], [8.807, 0.345, 8.825], [3.287, 2.171, 5.47], [2.849, 4.816, 16.77], [3.953, 1.818, 8.525], [3.217, 8.751, 13.407], [2.821, 0.724, 6.017], [2.199, 2.982, 11.948], [9.991, 2.781, 5.857], [7.885, 0.668, 12.417], [9.069, 2.975, 8.327], [5.848, 7.194, 16.215], [6.768, 6.92, 7.577], [9.789, 1.638, 8.884], [0.836, 6.633, 6.837], [3.095, 8.147, 14.932], [7.237, 9.408, 7.332], [5.476, 9.256, 11.948], [10.178, 1.707, 10.416], [0.553, 5.072, 12.461], [3.229, 7.18, 5.764], [1.272, 0.677, 5.503], [4.515, 8.12, 15.781], [5.717, 6.087, 17.426], [6.142, 8.618, 9.557], [0.78, 3.437, 18.62], [8.341, 5.159, 20.678], [8.325, 1.489, 20.734], [9.461, 5.152, 24.339], [1.404, 5.157, 24.378], [6.972, 3.409, 22.57], [7.469, 3.057, 16.121], [0.256, -0.098, 23.958], [8.271, 6.954, 18.711], [9.498, 3.401, 22.381], [1.405, 8.651, 24.378], [3.131, 0.186, 18.632], [4.206, 5.163, 24.32], [9.837, 0.003, 20.28], [2.836, 8.656, 22.843], [9.939, 3.587, 20.279], [7.263, 5.073, 18.798], [3.15, 8.727, 20.737], [4.207, 1.663, 24.321], [0.187, 8.656, 20.011], [9.498, 6.903, 22.382], [4.247, 6.908, 22.361], [0.398, 0.52, 18.369], [5.588, 1.693, 20.425], [8.089, 5.159, 22.866], [2.905, 6.802, 18.707], [8.089, 1.659, 22.865], [0.256, 6.904, 23.96], [6.974, 6.911, 22.57], [5.497, -0.089, 23.953], [4.206, 8.661, 24.317], [9.407, 0.413, 16.919], [0.258, 3.403, 23.96], [1.718, -0.097, 22.56], [4.246, 3.406, 22.365], [8.448, -0.131, 18.733], [0.315, 5.468, 19.953], [3.107, 5.034, 20.735], [5.499, 3.41, 23.953], [5.88, -0.076, 18.616], [5.588, 5.277, 20.012], [6.646, 5.161, 24.383], [3.097, 1.645, 20.756], [1.721, 3.406, 22.563], [9.461, 8.66, 24.337], [4.352, -0.151, 20.149], [6.116, 3.34, 18.342], [1.408, 1.653, 24.378], [5.514, 8.341, 19.936], [5.499, 6.911, 23.95], [7.341, 1.205, 16.95], [10.013, 9.036, 16.578], [4.084, 6.885, 20.207], [7.15, 8.721, 18.962], [7.926, 2.486, 14.227], [2.838, 1.656, 22.846], [6.649, 1.662, 24.388], [6.97, -0.087, 22.571], [4.556, 3.489, 20.285], [6.646, 8.662, 24.384], [2.837, 5.158, 22.845], [1.927, 1.775, 19.102], [1.718, 6.906, 22.558], [8.088, 8.662, 22.864], [8.224, 8.706, 20.734], [3.425, 3.242, 18.689], [8.245, 4.759, 16.882], [4.245, -0.091, 22.364], [9.466, 1.653, 24.334], [9.497, -0.1, 22.379], [9.619, 7.001, 20.32], [7.078, 1.621, 19.112], [2.042, 9.087, 15.647], [9.631, 2.304, 16.328], [-0.345, 3.956, 17.089], [5.634, 0.509, 12.667], [8.923, 6.933, 15.873], [5.004, 2.556, 12.201], [0.263, 9.247, 14.725], [8.533, 3.291, 18.915], [9.658, 9.927, 11.353], [3.4, 0.701, 12.57], [6.024, 10.264, 16.411], [2.107, 4.999, 18.782], [1.688, 8.784, 18.033], [2.273, 9.565, 10.977], [2.592, 6.611, 14.807], [6.771, 8.446, 16.875], [5.641, 4.735, 13.457], [5.686, 3.606, 15.589], [4.634, 4.213, 17.131], [9.384, 3.009, 12.287], [0.439, 5.417, 16.035], [0.44, 1.746, 20.58], [4.16, 5.103, 9.831], [6.349, 0.334, 14.522]]}, "run_times": ["melt and quench of 2 cells with the learned potential PET-MAD, 64 runs (168 atoms): 3,238 to 5,884 s each on 4 vCPUs (AMD EPYC, Intel Xeon).", "r²SCAN relaxation, 128 runs (168 atoms): 125 to 979 s each on 16 vCPUs (AMD EPYC, Intel Xeon).", "HSE06 single point, 4 runs (168 atoms): 448 to 914 s each on 16 vCPUs (AMD EPYC, Intel Xeon)."]}